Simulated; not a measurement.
{"formula": "Ba2MgO3", "space_group": "C2/c", "property": "phonon spectrum", "method": {"name": "harmonic phonons by finite displacements in r²SCAN", "program": "The DFT code for the forces and phonopy 4.13 for the interpolation, with our own scripts for the force constants and sums", "known_error": "In our tests of r²SCAN on insulators without moments, the highest optical frequency at Γ, without any longitudinal shift, was typically 1.3% from the measured one (91 crystals) and the entropy at 298 K 1.2% (62), with nine in ten within about 6 and 4%, but one soft polar mode was 30% too low."}, "notes": ["The force constants are from frozen waves at 6 distinct wavevectors, on a superlattice that is at least 11 Å across.", "The LO–TO splitting is from Born charges and ε∞ found by perturbation theory with r²SCAN.", "The optical frequencies at Γ are without the shift of the longitudinal modes.", "The sums over the modes are given whether or not the crystal survives to each temperature, and leave out anharmonicity and thermal expansion.", "An instability between the calculated wavevectors could be missed, as could a weak one to a uniform strain.", "The Debye temperature is that of a Debye spectrum with the same mean frequency, and can lie far from the usual one, which rests on the sound waves.", "The dispersion's lines are in the reciprocal axes of the conventional cell, and run from Γ up to the wave that doubles the primitive cell. A point with * is interpolated, which is least sure for the lowest branches, and can make a real mode imaginary. At ζ = 0 the longitudinal modes have their shift for that direction.", "Wavevectors q are in the reciprocal axes of the conventional cell. After ≡ comes the shortest equivalent one.", "The remaining notes are on the crystal's structure and ground state.", "The gap in r²SCAN is typically 20 to 30% too narrow, by our tests."], "structure": {"cell": {"a": 5.905, "b": 11.415, "c": 12.616, "beta": 93}, "sites": [["Ba", "8f", 0.2358, 0.2054, 0.3496], ["Ba", "8f", 0.2417, 0.1064, 0.9247], ["Mg", "8f", 0.2342, 0.4992, 0.8342], ["O", "4e", 0, 0.002, 0.25], ["O", "4e", 0, 0.413, 0.25], ["O", "8f", 0.1758, 0.3319, 0.8677], ["O", "8f", 0.2214, 0.0973, 0.5368]], "relaxed_in": "r²SCAN", "starting_structure": "a calculated one from the Materials Project"}, "values": {"has_imaginary_modes": false, "highest_frequency_cm-1": 682, "optical_frequencies_at_gamma_cm-1": [54, 58, 66, 71, 79, 84, 86, 87, 88, 88, 97, 103, 105, 109, 111, 115, 118, 119, 122, 127, 130, 133, 148, 149, 151, 153, 162, 173, 174, 187, 197, 202, 208, 212, 216, 223, 225, 241, 244, 259, 273, 283, 285, 295, 298, 302, 324, 328, 342, 343, 365, 376, 394, 398, 405, 442, 444, 471, 478, 484, 484, 484, 500, 502, 548, 557, 566, 656, 667], "highest_longitudinal_frequency_at_gamma_cm-1": 682, "frequencies_at_zone_boundary_cm-1": {"q = (0, 0, 1/2)": [34, 34, 35, 35, 66, 66, 74, 74, 82, 82, 89, 89, 92, 92, 98, 98, 106, 106, 114, 114, 121, 121, 135, 135, 137, 137, 151, 151, 163, 163, 181, 181, 199, 199, 208, 208, 219, 219, 238, 238, 244, 244, 275, 275, 284, 284, 293, 293, 318, 318, 348, 348, 357, 357, 391, 391, 402, 402, 443, 443, 477, 477, 484, 484, 501, 501, 544, 544, 567, 567, 668, 668], "q = (1, 0, 0) ≡ (0, 1, 0)": [48, 59, 60, 61, 70, 73, 74, 77, 80, 81, 85, 86, 91, 97, 99, 100, 104, 108, 118, 124, 124, 126, 129, 131, 134, 139, 149, 154, 155, 167, 170, 178, 188, 190, 191, 210, 215, 217, 220, 227, 239, 247, 258, 263, 276, 276, 296, 298, 300, 319, 334, 337, 339, 363, 371, 393, 405, 412, 440, 465, 473, 476, 491, 495, 509, 520, 531, 554, 556, 560, 657, 660], "q = (1/2, 1/2, 0)": [50, 54, 57, 60, 69, 70, 70, 75, 76, 78, 80, 82, 89, 99, 100, 104, 104, 108, 110, 118, 124, 127, 131, 132, 146, 155, 159, 161, 173, 175, 181, 184, 194, 207, 223, 224, 233, 235, 235, 236, 243, 264, 273, 273, 275, 286, 287, 296, 306, 316, 349, 351, 362, 363, 377, 380, 416, 419, 435, 442, 486, 487, 490, 492, 497, 506, 519, 524, 571, 576, 664, 668], "q = (1/2, 1/2, 1/2)": [51, 53, 56, 58, 69, 69, 74, 75, 76, 76, 80, 80, 97, 98, 98, 100, 105, 110, 114, 118, 122, 130, 130, 135, 144, 151, 159, 162, 167, 174, 178, 178, 207, 208, 214, 228, 233, 234, 240, 241, 245, 259, 269, 274, 275, 282, 290, 295, 320, 321, 337, 342, 362, 367, 368, 384, 419, 423, 432, 441, 484, 485, 490, 492, 507, 510, 516, 518, 573, 574, 666, 666], "q = (1, 0, 1/2) ≡ (0, 1, 1/2)": [53, 53, 66, 66, 71, 71, 75, 75, 81, 81, 84, 84, 92, 92, 103, 103, 110, 110, 116, 116, 127, 127, 133, 133, 135, 135, 142, 142, 161, 161, 173, 173, 196, 196, 204, 204, 216, 216, 220, 220, 243, 243, 260, 260, 275, 275, 285, 285, 316, 316, 338, 338, 354, 354, 381, 381, 409, 409, 449, 449, 476, 476, 493, 493, 520, 520, 542, 542, 556, 556, 659, 659]}, "dispersion_cm-1": {"(ζ, 0, 0)": {"ζ = 0": [0, 0, 0, 54, 58, 65, 71, 79, 84, 86, 87, 88, 88, 97, 103, 105, 109, 111, 115, 119, 119, 122, 127, 133, 148, 149, 150, 153, 162, 173, 174, 187, 197, 202, 203, 209, 212, 223, 225, 234, 241, 244, 259, 273, 283, 288, 295, 298, 324, 328, 342, 343, 364, 365, 394, 394, 398, 405, 442, 444, 472, 478, 484, 484, 494, 500, 502, 548, 566, 578, 667, 672], "ζ = 1/2*": [46, 54, 56, 58, 65, 67, 72, 73, 79, 81, 81, 83, 89, 93, 95, 98, 108, 108, 118, 118, 128, 128, 132, 136, 145, 154, 159, 166, 174, 176, 177, 185, 202, 208, 216, 222, 226, 230, 238, 243, 251, 264, 269, 275, 279, 282, 289, 289, 302, 329, 342, 351, 355, 365, 370, 393, 410, 422, 440, 443, 481, 487, 491, 497, 503, 506, 512, 521, 571, 575, 664, 668], "ζ = 1": [48, 59, 60, 61, 70, 73, 74, 77, 80, 81, 85, 86, 91, 97, 99, 100, 104, 108, 118, 124, 124, 126, 129, 131, 134, 139, 149, 154, 155, 167, 170, 178, 188, 190, 191, 210, 215, 217, 220, 227, 239, 247, 258, 263, 276, 276, 296, 298, 300, 319, 334, 337, 339, 363, 371, 393, 405, 412, 440, 465, 473, 476, 491, 495, 509, 520, 531, 554, 556, 560, 657, 660]}, "(0, ζ, 0)": {"ζ = 0": [0, 0, 0, 54, 58, 65, 71, 79, 84, 86, 87, 88, 88, 97, 103, 105, 110, 111, 116, 119, 119, 122, 127, 130, 133, 148, 151, 153, 162, 173, 174, 187, 193, 197, 205, 209, 212, 217, 223, 241, 244, 259, 273, 280, 284, 285, 295, 298, 302, 324, 329, 342, 353, 365, 376, 394, 403, 405, 442, 446, 471, 478, 484, 484, 500, 502, 541, 557, 566, 585, 656, 667], "ζ = 1/2*": [29, 36, 56, 66, 67, 68, 75, 76, 80, 81, 87, 90, 93, 95, 98, 102, 104, 107, 115, 116, 118, 123, 125, 133, 135, 145, 149, 153, 164, 164, 176, 183, 188, 197, 197, 204, 211, 214, 226, 235, 241, 261, 265, 269, 277, 284, 291, 298, 308, 326, 328, 337, 343, 365, 369, 397, 403, 407, 443, 451, 472, 482, 483, 489, 509, 510, 537, 556, 561, 575, 657, 663], "ζ = 1": [48, 59, 60, 61, 70, 73, 74, 77, 80, 81, 85, 86, 91, 97, 99, 100, 104, 108, 118, 124, 124, 126, 129, 131, 134, 139, 149, 154, 155, 167, 170, 178, 188, 190, 191, 210, 215, 217, 220, 227, 239, 247, 258, 263, 276, 276, 296, 298, 300, 319, 334, 337, 339, 363, 371, 393, 405, 412, 440, 465, 473, 476, 491, 495, 509, 520, 531, 554, 556, 560, 657, 660]}, "(0, 0, ζ)": {"ζ = 0": [0, 0, 0, 54, 58, 65, 71, 79, 84, 86, 87, 88, 92, 97, 103, 105, 109, 111, 115, 119, 119, 122, 127, 130, 133, 148, 149, 153, 162, 165, 173, 174, 197, 202, 208, 209, 216, 223, 225, 241, 244, 259, 266, 273, 283, 290, 295, 298, 303, 328, 342, 343, 365, 369, 380, 394, 398, 405, 442, 444, 476, 478, 484, 484, 500, 502, 540, 548, 566, 568, 667, 669], "ζ = 1/4*": [17, 19, 35, 48, 50, 69, 75, 78, 84, 86, 88, 89, 92, 97, 98, 103, 105, 108, 114, 117, 119, 121, 132, 133, 135, 143, 150, 152, 161, 164, 176, 179, 197, 202, 205, 212, 215, 223, 231, 240, 242, 256, 264, 279, 283, 288, 291, 297, 309, 326, 341, 349, 358, 366, 384, 396, 398, 404, 442, 443, 477, 478, 484, 484, 500, 502, 541, 546, 566, 568, 667, 669], "ζ = 1/2": [34, 34, 35, 35, 66, 66, 74, 74, 82, 82, 89, 89, 92, 92, 98, 98, 106, 106, 114, 114, 121, 121, 135, 135, 137, 137, 151, 151, 163, 163, 181, 181, 199, 199, 208, 208, 219, 219, 238, 238, 244, 244, 275, 275, 284, 284, 293, 293, 318, 318, 348, 348, 357, 357, 391, 391, 402, 402, 443, 443, 477, 477, 484, 484, 501, 501, 544, 544, 567, 567, 668, 668]}}, "density_of_states": {"bin_width_cm-1": 40, "percent_of_modes": [1, 12, 15, 10, 8, 9, 7, 6, 6, 4, 3, 3, 8, 2, 3, 0, 3, 0]}, "mean_frequency_cm-1": 255, "mean_frequency_by_element_cm-1": {"Ba": 100, "Mg": 375, "O": 319}, "debye_temperature_of_the_mean_frequency_K": 489, "widest_gap_cm-1": 65, "branch_groups": [{"branches": 60, "range_cm-1": [0, 465], "kinetic_energy_percent": {"O": 47, "Ba": 40, "Mg": 13}}, {"branches": 10, "range_cm-1": [471, 591], "kinetic_energy_percent": {"O": 62, "Mg": 38}}, {"branches": 2, "range_cm-1": [656, 682], "kinetic_energy_percent": {"O": 79, "Mg": 21}}], "zero_point_energy_meV_per_atom": 47.4, "vibrational_free_energy_meV_per_atom": {"50 K": 47, "100 K": 44, "200 K": 29, "298 K": 4, "600 K": -110, "1000 K": -319}, "vibrational_entropy_J_per_K_mol_atoms": {"50 K": 3.1, "100 K": 9.1, "200 K": 19.7, "298 K": 27.7, "600 K": 43.7, "1000 K": 56.1}, "isochoric_heat_capacity_J_per_K_mol_atoms": {"50 K": 5.8, "100 K": 11.9, "200 K": 18.5, "298 K": 21.4, "600 K": 23.9, "1000 K": 24.6}, "isochoric_specific_heat_at_298_K_J_per_g_K": 0.369, "mean_on_site_force_constant_N_per_m": {"Ba": 100, "Mg": 230, "O": 116}, "rms_displacement_along_one_axis_at_298_K_Å": {"Ba": 0.093, "Mg": 0.08, "O": 0.107}, "rms_displacement_along_one_axis_at_0_K_Å": {"Ba": 0.038, "Mg": 0.049, "O": 0.065}, "rms_displacement_by_axis_at_298_K_Å": {"Ba": {"a": 0.104, "b": 0.089, "c": 0.087}, "Mg": {"a": 0.081, "b": 0.081, "c": 0.078}, "O": {"a": 0.117, "b": 0.103, "c": 0.099}}}, "ground_state": {"method": "r²SCAN", "program": "dft", "energy_above_hull_meV_per_atom": 31, "magnetic_order": "none"}, "notes_on_the_results": {"notes": ["The zone's boundary is listed only where a wave doubles the cell. The softest mode there has 82% of its kinetic energy on Ba and 12% on O, and moves the atoms mostly along b."]}, "run_times": {"this_property": ["r²SCAN single point (24 atoms, 32 k-points): 30 s on 4 vCPUs (AMD EPYC).", "r²SCAN single point, 167 runs: from 8 s (24 atoms, 32 k-points) to 40 s (48 atoms, 16 k-points) on 16 vCPUs, summing to 54 min.", "r²SCAN DFPT permittivity and Born charges with their ground state (24 atoms, 24 k-points, further k-points of its own for the field's response): 41 s on 16 vCPUs (AMD EPYC).", "phonopy, phonon spectrum and thermal properties from given force constants (24 atoms): 10 s on 4 vCPUs (AMD EPYC).", "phonopy, phonon density of states from given force constants (24 atoms): 5 s on 4 vCPUs (AMD EPYC).", "phonopy, phonon dispersion from given force constants (24 atoms): 2 s on 4 vCPUs (AMD EPYC).", "Together these used 15 vCPU-hours."]}}